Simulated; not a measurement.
{"formula": "EuBO3", "space_group": "P-1", "property": "magnetic ground state among collinear orders", "method": {"name": "r²SCAN", "program": "dft", "known_error": "On compounds whose moments are Eu's in our tests, it told rightly whether a magnet has a net moment or is an antiferromagnet in 40 of 65, gave a net moment to 25 of the 51 antiferromagnets, and gave moments to all 6 that have no magnetic order. Its competing phases and elements may have used one too. Put on one zero, their energies agreed within 0.13 meV per atom in nine of ten, but about one magnetic run in fifty ended in another state."}, "notes": ["The moments are spins alone, and a site's is that within a sphere whose radius is about 0.4 of its atom's shortest bond.", "A label such as Eu1 counts that element's sites, in the structure's order.", "A real form can lie above another if it is made at high pressure or temperature. DFT can also misrank two forms, as r²SCAN puts rutile above anatase, and hcp Co above bcc.", "r²SCAN puts Eu's filled 4f levels too high, which narrows the gap of a compound of divalent Eu or closes it, and its volume can be 5% too small. It also binds trivalent Eu too weakly, by about 0.6 eV for each Eu atom beyond its usual error, in our test against measurement.", "Beside the open 4f shell of trivalent Ce, Eu or Yb, the gap in r²SCAN usually opens at the 4f levels, and was 4 to 8 times too narrow in our tests on five oxides."], "caution": "Some of these results are doubtful; see the notes after them.", "structure": {"cell": {"a": 6.257, "b": 6.471, "c": 6.483, "alpha": 92.96, "beta": 106.98, "gamma": 107.3}, "sites": [["Eu", "2i", 0.0462, 0.3363, 0.2664], ["Eu", "2i", 0.4427, 0.2223, 0.8142], ["B", "2i", 0.0198, 0.7797, 0.2405], ["B", "2i", 0.4882, 0.266, 0.2769], ["O", "2i", 0.0365, 0.0338, 0.7752], ["O", "2i", 0.0892, 0.369, 0.6441], ["O", "2i", 0.1493, 0.7124, 0.1286], ["O", "2i", 0.3774, 0.3829, 0.1311], ["O", "2i", 0.3786, 0.8378, 0.7975], ["O", "2i", 0.4465, 0.2537, 0.469]], "relaxed_in": "r²SCAN", "starting_structure": "a measured one from the Crystallography Open Database"}, "values": {"magnetic_order": "ferromagnetic", "kind_of_order_is_decided_in_this_method": true, "net_moment_μB_per_formula_unit": 6.0, "magnetisation_T": 1.18, "site_moments_μB": {"Eu1": 5.97, "Eu2": 5.95, "O1": -0.05, "O2": -0.04, "O3": -0.04, "O4": -0.04, "O5": -0.03, "O6": -0.04}, "list_of_orders": [{"order": "parallel spins", "energy_meV_per_magnetic_atom": 0}, {"order": "spins opposed in none of the Eu1–Eu2 pairs at 3.79 Å, none at 3.88 Å, all of the Eu1–Eu1 pairs at 3.88 Å, none of the Eu1–Eu2 pairs at 4.52 Å and none at 4.71 Å", "energy_meV_per_magnetic_atom": 1.8}, {"order": "spins opposed in none of the Eu1–Eu2 pairs at 3.79 Å, half at 3.88 Å, all of the Eu1–Eu1 pairs at 3.88 Å, none of the Eu1–Eu2 pairs at 4.52 Å and all at 4.71 Å", "energy_meV_per_magnetic_atom": 2.3}, {"order": "spins opposed in all of the Eu1–Eu2 pairs at 3.79 Å, half at 3.88 Å, none of the Eu1–Eu1 pairs at 3.88 Å, none of the Eu1–Eu2 pairs at 4.52 Å and none at 4.71 Å", "energy_meV_per_magnetic_atom": 2.3}]}, "ground_state": {"method": "r²SCAN", "program": "dft", "energy_above_hull_meV_per_atom": 35}, "notes_on_the_results": {"notes": ["By their coarse meshes of k-points, the list's energies can be several meV off.", "The crystal lies 35 meV per atom above another structure of this formula, one built by analogy with a form of GdBO₃, in space group C2/c.", "Its Eu has a moment of about 6 μB, which marks it as trivalent, or nearly so. The real trivalent ion has no moment in its ground state, since its orbital moment, which is left out here, cancels its spin. r²SCAN also puts its one empty majority-spin 4f level at or just above the Fermi level, which closes any real gap or makes it far too narrow.", "This is the lowest state found from 35 collinear starts. The list's distances and energies, per Eu, are from rougher runs with fewer k-points, on the structure relaxed from parallel spins. With the full k-points, and relaxed only where that promised a gain, the best other state lies 1.8 meV per Eu higher. The list leaves out further states, from +2.4 up."]}}